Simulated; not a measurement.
{"material": "amorphous Be₀.₉P₀.₁O₁.₁₅ on 4H-SiC", "family": "amorphous insulators on GaN and silicon carbide", "design": {"channel": "4H-SiC", "host": "Be", "guest": "P", "share": 0.1, "nitrogen": 0}, "what": "one periodic stack of amorphous Be₀.₉P₀.₁O₁.₁₅ and 4H-SiC(0001), with two interfaces", "formula": "Be56C120H24O83P6Si120", "method": "Quenched from the melt with the learned potential PET-MAD, and partly relaxed in r²SCAN with the channel's inner planes held. The barriers use this stack's line-up, HSE06 edges for the channel, and dielectric-dependent PBE0 edges for the vibrating glass. The channel is two mirrored halves, whose backs are capped with hydrogen and face each other across a gap.", "check_against_measurements": {"summary": "Barriers for holes were compared with 18 photoemission values from three groups, mostly of simple oxides on GaN. A change of insulator within one group's values was 0.63 eV off, against 1.03 eV for predicting no change, but among the metal oxides alone it was hardly better than predicting no change. Barriers for electrons failed the same check (1.6 eV off, no better than no change), and oxynitrides, the interface's own dipole and the other properties are unchecked.", "properties": {"barrier for holes": {"bar": "missed, with an error in a change of 0.63 eV, where 0.5 was allowed and predicting no change gives 1.03", "least_change_taken_as_resolved": "0.65 eV"}}, "failed": {"barrier for electrons": "an error in a change of 1.63 eV, against a bar of 0.50 and 1.60 for predicting no change"}}, "known_limit": "Against 12 measured cases on GaN and SiC, ten of this method's conduction edges were within about 0.8 eV, as often high as low. MgO's was about 3 eV too low, and that of an oxide of Al and Ti 1.5 eV too high. So a change in the barrier for electrons between insulators was no better than predicting none.", "caveats": ["By our own rule, a cell is partly crystallised if its cations' strongest Bragg peak is over half a perfect crystal's. Glassy ones have 0.15 to 0.4 of it, and some lie between.", "The hybrid's gaps of these glasses can miss those of real films by about 2 eV either way. Silica's is 9.9 eV against a measured 8.9 (Afanas'ev and Stesmans, 2000), and MgO's barriers on GaN are 2.3 eV for holes and 0.1 for electrons, against a measured 1.2 and 2.8 (Supardan and colleagues, 2019)."], "quench_ps": 15.0, "partly_crystallised": false, "strongest_bragg_peak_of_the_cations": 0.201, "barriers_ev": {"electrons": 3.702, "holes": 1.804}, "r2scan_gap_at_one_k_point_ev": 1.238, "largest_force_left_ev_angstrom": 0.097, "structure_from_learned_potential": {"lattice_angstrom": [[9.228, 5.328, 0.0], [-9.228, 5.328, 0.0], [0.0, 0.0, 43.38]], "sites_fractional": [["Si", 0.9931, 0.4965, 0.6282], ["Si", 0.1737, 0.839, 0.6302], ["Si", 0.0004, 0.009, 0.632], ["Si", 0.1624, 0.3358, 0.6322], ["Si", 0.3273, 0.6692, 0.6329], ["Si", 0.3247, 0.1636, 0.634], ["Si", 0.4961, 0.4983, 0.6331], ["Si", 0.6654, 0.8295, 0.6344], ["Si", 0.5062, 0.0066, 0.632], ["Si", 0.6648, 0.3349, 0.6286], ["Si", 0.8351, 0.6654, 0.6292], ["Si", 0.831, 0.1663, 0.6322], ["C", 0.1626, 0.6664, 0.6169], ["C", 0.3374, 0.0048, 0.617], ["C", 0.1654, 0.1715, 0.6168], ["C", 0.3304, 0.5032, 0.6188], ["C", 0.4989, 0.8323, 0.6192], ["C", 0.4945, 0.331, 0.6183], ["C", 0.6659, 0.6655, 0.6184], ["C", 0.8288, 0.9979, 0.6182], ["C", 0.6697, 0.1708, 0.6163], ["C", 0.8308, 0.5002, 0.614], ["C", 0.0026, 0.8388, 0.6188], ["C", 0.9965, 0.3317, 0.6166], ["Si", 0.1665, 0.6668, 0.5732], ["Si", 0.3345, 0.0016, 0.5737], ["Si", 0.1667, 0.1678, 0.5738], ["Si", 0.3327, 0.5006, 0.5743], ["Si", 0.5, 0.8327, 0.5745], ["Si", 0.4981, 0.3323, 0.5741], ["Si", 0.6661, 0.6666, 0.574], ["Si", 0.832, 0.9993, 0.5742], ["Si", 0.6674, 0.1673, 0.5732], ["Si", 0.8327, 0.4997, 0.5718], ["Si", 0.0008, 0.835, 0.5739], ["Si", 0.9991, 0.3322, 0.5732], ["C", 0.1667, 0.5, 0.5593], ["C", 0.3333, 0.8333, 0.5593], ["C", 0.1667, 1.0, 0.5593], ["C", 0.3333, 0.3333, 0.5593], ["C", 0.5, 0.6667, 0.5593], ["C", 0.5, 0.1667, 0.5593], ["C", 0.6667, 0.5, 0.5593], ["C", 0.8333, 0.8333, 0.5593], ["C", 0.6667, 1.0, 0.5593], ["C", 0.8333, 0.3333, 0.5593], ["C", 0.0, 0.6667, 0.5593], ["C", 0.0, 0.1667, 0.5593], ["Si", 0.1667, 0.5, 0.5156], ["Si", 0.3333, 0.8333, 0.5156], ["Si", 0.1667, 1.0, 0.5156], ["Si", 0.3333, 0.3333, 0.5156], ["Si", 0.5, 0.6667, 0.5156], ["Si", 0.5, 0.1667, 0.5156], ["Si", 0.6667, 0.5, 0.5156], ["Si", 0.8333, 0.8333, 0.5156], ["Si", 0.6667, 1.0, 0.5156], ["Si", 0.8333, 0.3333, 0.5156], ["Si", 0.0, 0.6667, 0.5156], ["Si", 0.0, 0.1667, 0.5156], ["C", 0.1667, 0.6667, 0.5011], ["C", 0.3333, 0.0, 0.5011], ["C", 0.1667, 0.1667, 0.5011], ["C", 0.3333, 0.5, 0.5011], ["C", 0.5, 0.8333, 0.5011], ["C", 0.5, 0.3333, 0.5011], ["C", 0.6667, 0.6667, 0.5011], ["C", 0.8333, 0.0, 0.5011], ["C", 0.6667, 0.1667, 0.5011], ["C", 0.8333, 0.5, 0.5011], ["C", 0.0, 0.8333, 0.5011], ["C", 0.0, 0.3333, 0.5011], ["Si", 0.1667, 0.6667, 0.4576], ["Si", 0.3333, 0.0, 0.4576], ["Si", 0.1667, 0.1667, 0.4576], ["Si", 0.3333, 0.5, 0.4576], ["Si", 0.5, 0.8333, 0.4576], ["Si", 0.5, 0.3333, 0.4576], ["Si", 0.6667, 0.6667, 0.4576], ["Si", 0.8333, 0.0, 0.4576], ["Si", 0.6667, 0.1667, 0.4576], ["Si", 0.8333, 0.5, 0.4576], ["Si", 0.0, 0.8333, 0.4576], ["Si", 0.0, 0.3333, 0.4576], ["C", 1.0, 0.5, 0.4432], ["C", 0.1667, 0.8333, 0.4432], ["C", 0.0, 0.0, 0.4432], ["C", 0.1667, 0.3333, 0.4432], ["C", 0.3333, 0.6667, 0.4432], ["C", 0.3333, 0.1667, 0.4432], ["C", 0.5, 0.5, 0.4432], ["C", 0.6667, 0.8333, 0.4432], ["C", 0.5, 1.0, 0.4432], ["C", 0.6667, 0.3333, 0.4432], ["C", 0.8333, 0.6667, 0.4432], ["C", 0.8333, 0.1667, 0.4432], ["Si", 1.0, 0.5, 0.3996], ["Si", 0.1667, 0.8333, 0.3996], ["Si", 0.0, 0.0, 0.3996], ["Si", 0.1667, 0.3333, 0.3996], ["Si", 0.3333, 0.6667, 0.3996], ["Si", 0.3333, 0.1667, 0.3996], ["Si", 0.5, 0.5, 0.3996], ["Si", 0.6667, 0.8333, 0.3996], ["Si", 0.5, 1.0, 0.3996], ["Si", 0.6667, 0.3333, 0.3996], ["Si", 0.8333, 0.6667, 0.3996], ["Si", 0.8333, 0.1667, 0.3996], ["C", 0.1667, 0.6667, 0.385], ["C", 0.3333, 0.0, 0.385], ["C", 0.1667, 0.1667, 0.385], ["C", 0.3333, 0.5, 0.385], ["C", 0.5, 0.8333, 0.385], ["C", 0.5, 0.3333, 0.385], ["C", 0.6667, 0.6667, 0.385], ["C", 0.8333, 0.0, 0.385], ["C", 0.6667, 0.1667, 0.385], ["C", 0.8333, 0.5, 0.385], ["C", 0.0, 0.8333, 0.385], ["C", 0.0, 0.3333, 0.385], ["H", 0.1667, 0.6667, 0.3604], ["H", 0.3333, 0.0, 0.3604], ["H", 0.1667, 0.1667, 0.3604], ["H", 0.3333, 0.5, 0.3604], ["H", 0.5, 0.8333, 0.3604], ["H", 0.5, 0.3333, 0.3604], ["H", 0.6667, 0.6667, 0.3604], ["H", 0.8333, 0.0, 0.3604], ["H", 0.6667, 0.1667, 0.3604], ["H", 0.8333, 0.5, 0.3604], ["H", 0.0, 0.8333, 0.3604], ["H", 0.0, 0.3333, 0.3604], ["Si", 0.9984, 0.5022, 0.0076], ["Si", 0.1665, 0.8385, 0.0004], ["Si", 0.0074, 0.0046, 0.0007], ["Si", 0.1654, 0.3308, 0.0014], ["Si", 0.3328, 0.6708, 0.9968], ["Si", 0.3348, 0.1741, 0.0016], ["Si", 0.5037, 0.5014, 0.9984], ["Si", 0.6694, 0.8393, 0.9994], ["Si", 0.5007, 0.0023, 0.999], ["Si", 0.6572, 0.3279, 0.0], ["Si", 0.8383, 0.6788, 0.9969], ["Si", 0.8315, 0.1633, 0.0016], ["C", 0.1673, 0.6697, 0.0138], ["C", 0.3343, 0.0032, 0.014], ["C", 0.168, 0.1694, 0.0168], ["C", 0.3334, 0.5035, 0.012], ["C", 0.4976, 0.8337, 0.0135], ["C", 0.5009, 0.3371, 0.0163], ["C", 0.6693, 0.6705, 0.0129], ["C", 0.8381, 0.0022, 0.0153], ["C", 0.6672, 0.1672, 0.0148], ["C", 0.8299, 0.5024, 0.0114], ["C", 0.0014, 0.8356, 0.015], ["C", 0.9987, 0.335, 0.0147], ["Si", 0.168, 0.6679, 0.0586], ["Si", 0.3336, 0.0008, 0.0578], ["Si", 0.167, 0.1669, 0.059], ["Si", 0.3344, 0.5013, 0.0571], ["Si", 0.4994, 0.833, 0.0573], ["Si", 0.4999, 0.3338, 0.0586], ["Si", 0.6675, 0.6676, 0.0571], ["Si", 0.834, 0.9998, 0.0583], ["Si", 0.6658, 0.1659, 0.0581], ["Si", 0.8317, 0.5007, 0.058], ["Si", 0.9998, 0.834, 0.0581], ["Si", 0.9998, 0.3329, 0.0591], ["C", 0.1667, 0.5, 0.0724], ["C", 0.3333, 0.8333, 0.0724], ["C", 0.1667, 1.0, 0.0724], ["C", 0.3333, 0.3333, 0.0724], ["C", 0.5, 0.6667, 0.0724], ["C", 0.5, 0.1667, 0.0724], ["C", 0.6667, 0.5, 0.0724], ["C", 0.8333, 0.8333, 0.0724], ["C", 0.6667, 1.0, 0.0724], ["C", 0.8333, 0.3333, 0.0724], ["C", 0.0, 0.6667, 0.0724], ["C", 0.0, 0.1667, 0.0724], ["Si", 0.1667, 0.5, 0.1161], ["Si", 0.3333, 0.8333, 0.1161], ["Si", 0.1667, 1.0, 0.1161], ["Si", 0.3333, 0.3333, 0.1161], ["Si", 0.5, 0.6667, 0.1161], ["Si", 0.5, 0.1667, 0.1161], ["Si", 0.6667, 0.5, 0.1161], ["Si", 0.8333, 0.8333, 0.1161], ["Si", 0.6667, 1.0, 0.1161], ["Si", 0.8333, 0.3333, 0.1161], ["Si", 0.0, 0.6667, 0.1161], ["Si", 0.0, 0.1667, 0.1161], ["C", 0.1667, 0.6667, 0.1306], ["C", 0.3333, 0.0, 0.1306], ["C", 0.1667, 0.1667, 0.1306], ["C", 0.3333, 0.5, 0.1306], ["C", 0.5, 0.8333, 0.1306], ["C", 0.5, 0.3333, 0.1306], ["C", 0.6667, 0.6667, 0.1306], ["C", 0.8333, 0.0, 0.1306], ["C", 0.6667, 0.1667, 0.1306], ["C", 0.8333, 0.5, 0.1306], ["C", 0.0, 0.8333, 0.1306], ["C", 0.0, 0.3333, 0.1306], ["Si", 0.1667, 0.6667, 0.1741], ["Si", 0.3333, 0.0, 0.1741], ["Si", 0.1667, 0.1667, 0.1741], ["Si", 0.3333, 0.5, 0.1741], ["Si", 0.5, 0.8333, 0.1741], ["Si", 0.5, 0.3333, 0.1741], ["Si", 0.6667, 0.6667, 0.1741], ["Si", 0.8333, 0.0, 0.1741], ["Si", 0.6667, 0.1667, 0.1741], ["Si", 0.8333, 0.5, 0.1741], ["Si", 0.0, 0.8333, 0.1741], ["Si", 0.0, 0.3333, 0.1741], ["C", 1.0, 0.5, 0.1885], ["C", 0.1667, 0.8333, 0.1885], ["C", 0.0, 0.0, 0.1885], ["C", 0.1667, 0.3333, 0.1885], ["C", 0.3333, 0.6667, 0.1885], ["C", 0.3333, 0.1667, 0.1885], ["C", 0.5, 0.5, 0.1885], ["C", 0.6667, 0.8333, 0.1885], ["C", 0.5, 1.0, 0.1885], ["C", 0.6667, 0.3333, 0.1885], ["C", 0.8333, 0.6667, 0.1885], ["C", 0.8333, 0.1667, 0.1885], ["Si", 1.0, 0.5, 0.2322], ["Si", 0.1667, 0.8333, 0.2322], ["Si", 0.0, 0.0, 0.2322], ["Si", 0.1667, 0.3333, 0.2322], ["Si", 0.3333, 0.6667, 0.2322], ["Si", 0.3333, 0.1667, 0.2322], ["Si", 0.5, 0.5, 0.2322], ["Si", 0.6667, 0.8333, 0.2322], ["Si", 0.5, 1.0, 0.2322], ["Si", 0.6667, 0.3333, 0.2322], ["Si", 0.8333, 0.6667, 0.2322], ["Si", 0.8333, 0.1667, 0.2322], ["C", 0.1667, 0.6667, 0.2467], ["C", 0.3333, 0.0, 0.2467], ["C", 0.1667, 0.1667, 0.2467], ["C", 0.3333, 0.5, 0.2467], ["C", 0.5, 0.8333, 0.2467], ["C", 0.5, 0.3333, 0.2467], ["C", 0.6667, 0.6667, 0.2467], ["C", 0.8333, 0.0, 0.2467], ["C", 0.6667, 0.1667, 0.2467], ["C", 0.8333, 0.5, 0.2467], ["C", 0.0, 0.8333, 0.2467], ["C", 0.0, 0.3333, 0.2467], ["H", 0.1667, 0.6667, 0.2714], ["H", 0.3333, 0.0, 0.2714], ["H", 0.1667, 0.1667, 0.2714], ["H", 0.3333, 0.5, 0.2714], ["H", 0.5, 0.8333, 0.2714], ["H", 0.5, 0.3333, 0.2714], ["H", 0.6667, 0.6667, 0.2714], ["H", 0.8333, 0.0, 0.2714], ["H", 0.6667, 0.1667, 0.2714], ["H", 0.8333, 0.5, 0.2714], ["H", 0.0, 0.8333, 0.2714], ["H", 0.0, 0.3333, 0.2714], ["O", 0.1142, 0.77, 0.8608], ["O", 0.3308, 0.4438, 0.8185], ["P", 0.4427, 0.2426, 0.7411], ["Be", 0.1025, 0.9562, 0.7542], ["O", 0.5009, 0.8249, 0.8119], ["Be", 0.4832, 0.0034, 0.7299], ["O", 0.2725, 0.8292, 0.9085], ["Be", 0.7018, 0.5325, 0.7306], ["O", 0.6503, 0.0712, 0.7222], ["P", 0.2474, 0.7693, 0.692], ["Be", 0.6572, 0.8289, 0.9019], ["O", 0.6911, 0.3608, 0.667], ["Be", 0.9051, 0.5118, 0.8918], ["P", 0.6823, 0.7858, 0.7086], ["O", 0.4999, 0.3243, 0.9128], ["O", 0.2096, 0.855, 0.6676], ["O", 0.8251, 0.1931, 0.8677], ["Be", 0.4191, 0.851, 0.8918], ["O", 0.2373, 0.7442, 0.8037], ["O", 0.0485, 0.8905, 0.91], ["O", 0.3391, 0.9908, 0.8265], ["O", 0.1448, 0.3077, 0.7719], ["O", 0.8696, 0.712, 0.9598], ["O", 0.3651, 0.3556, 0.8671], ["Be", 0.6872, 0.3783, 0.845], ["Be", 0.0188, 0.1255, 0.8449], ["Be", 0.2682, 0.7999, 0.9434], ["Be", 0.9562, 0.3029, 0.8494], ["Be", 0.2545, 0.8107, 0.8378], ["Be", 0.6598, 0.3537, 0.9131], ["O", 0.1659, 0.892, 0.7752], ["Be", 0.7368, 0.0019, 0.9446], ["Be", 0.6758, 0.0878, 0.688], ["Be", 0.1712, 0.4276, 0.7007], ["O", 0.0949, 0.2933, 0.8559], ["Be", 0.8726, 0.5926, 0.779], ["O", 0.1328, 0.293, 0.9649], ["Be", 0.1779, 0.8942, 0.8892], ["Be", 0.4385, 0.4377, 0.7008], ["Be", 0.0949, 0.7223, 0.7861], ["O", 0.5403, 0.0263, 0.6679], ["O", 0.2498, 0.0586, 0.8748], ["O", 0.847, 0.6365, 0.6667], ["O", 0.8, 0.9305, 0.7216], ["O", 0.3428, 0.5972, 0.7706], ["Be", 0.9886, 0.2456, 0.9467], ["Be", 0.4496, 0.4779, 0.8419], ["O", 0.0646, 0.5408, 0.8948], ["O", 0.7605, 0.7642, 0.9096], ["O", 0.7262, 0.394, 0.8113], ["Be", 0.1823, 0.1762, 0.9494], ["Be", 0.9078, 0.2462, 0.7977], ["O", 0.1058, 0.6786, 0.7072], ["Be", 0.593, 0.161, 0.9445], ["Be", 0.8481, 0.9657, 0.7917], ["Be", 0.234, 0.3114, 0.8407], ["O", 0.7227, 0.6702, 0.7124], ["O", 0.6202, 0.3027, 0.9634], ["O", 0.0107, 0.0386, 0.6693], ["O", 0.5443, 0.2471, 0.8566], ["Be", 0.0118, 0.3024, 0.7446], ["O", 0.7224, 0.5387, 0.7655], ["Be", 0.9702, 0.0175, 0.7306], ["Be", 0.0277, 0.8639, 0.9463], ["O", 0.5104, 0.4867, 0.9617], ["Be", 0.2507, 0.0652, 0.8389], ["O", 0.315, 0.6855, 0.9588], ["O", 0.8617, 0.7688, 0.8564], ["O", 0.6688, 0.8184, 0.6727], ["P", 0.7206, 0.7454, 0.8399], ["Be", 0.8959, 0.1339, 0.8922], ["Be", 0.3981, 0.6029, 0.738], ["Be", 0.5103, 0.841, 0.8503], ["O", 0.6601, 0.2063, 0.9133], ["O", 0.6219, 0.0952, 0.8153], ["O", 0.6482, 0.8154, 0.8594], ["O", 0.8353, 0.1593, 0.6707], ["O", 0.9611, 0.4817, 0.6664], ["O", 0.5092, 0.2653, 0.773], ["Be", 0.8899, 0.4761, 0.8219], ["O", 0.3317, 0.1989, 0.9646], ["Be", 0.4351, 0.2572, 0.8802], ["Be", 0.1087, 0.4266, 0.9035], ["O", 0.2873, 0.2095, 0.7446], ["Be", 0.2879, 0.3545, 0.8995], ["Be", 0.3753, 0.6339, 0.9254], ["O", 0.8376, 0.1557, 0.9637], ["Be", 0.1474, 0.0419, 0.6887], ["O", 0.3134, 0.4482, 0.7187], ["O", 0.0679, 0.4382, 0.7236], ["O", 0.8499, 0.5031, 0.8581], ["Be", 0.9487, 0.6834, 0.8461], ["Be", 0.4776, 0.3353, 0.9476], ["Be", 0.0793, 0.1481, 0.7922], ["O", 0.8242, 0.4892, 0.7141], ["O", 0.0019, 0.6028, 0.7619], ["O", 0.991, 0.274, 0.914], ["O", 0.5337, 0.7315, 0.7234], ["O", 0.2739, 0.4852, 0.9111], ["O", 0.1343, 0.3327, 0.6698], ["O", 0.9537, 0.6529, 0.8109], ["O", 0.8702, 0.2325, 0.7628], ["Be", 0.6838, 0.1092, 0.8884], ["Be", 0.781, 0.6476, 0.9265], ["O", 0.2964, 0.6728, 0.6714], ["Be", 0.2686, 0.4473, 0.7876], ["O", 0.0389, 0.1912, 0.7204], ["O", 0.7438, 0.0078, 0.9096], ["O", 0.4568, 0.9584, 0.7706], ["O", 0.9576, 0.3773, 0.8187], ["Be", 0.1252, 0.0695, 0.8942], ["O", 0.3657, 0.8557, 0.714], ["P", 0.8318, 0.4936, 0.6798], ["P", 0.5752, 0.9711, 0.7935], ["O", 0.2003, 0.2037, 0.915], ["O", 0.5277, 0.3912, 0.7225], ["O", 0.6991, 0.9733, 0.7749], ["O", 0.9311, 0.1155, 0.8119], ["O", 0.6801, 0.8643, 0.9632], ["O", 0.0414, 0.0109, 0.9633], ["O", 0.335, 0.7483, 0.8602], ["O", 0.9715, 0.0356, 0.8774], ["Be", 0.7546, 0.0934, 0.7476], ["O", 0.4409, 0.1211, 0.7238], ["O", 0.2916, 0.1436, 0.6705], ["O", 0.9907, 0.008, 0.7687], ["Be", 0.3518, 0.7067, 0.7943], ["O", 0.4903, 0.7699, 0.9095], ["O", 0.6128, 0.582, 0.8385], ["O", 0.082, 0.9681, 0.7193], ["Be", 0.9952, 0.1757, 0.6843], ["Be", 0.646, 0.3982, 0.7841], ["Be", 0.511, 0.0905, 0.8437], ["Be", 0.9024, 0.8641, 0.8899], ["Be", 0.3054, 0.9242, 0.7913], ["O", 0.4883, 0.4963, 0.6696], ["O", 0.1615, 0.8337, 0.9624], ["O", 0.5345, 0.9873, 0.8699], ["O", 0.7666, 0.8144, 0.8085], ["Be", 0.1837, 0.6884, 0.8811], ["O", 0.1702, 0.143, 0.8242], ["Be", 0.203, 0.2868, 0.7389], ["O", 0.5076, 0.0136, 0.9615], ["O", 0.7922, 0.5129, 0.9148], ["Be", 0.0254, 0.5547, 0.7311]]}, "structure_after_r2scan": {"lattice_angstrom": [[9.228, 5.328, 0.0], [-9.228, 5.328, 0.0], [0.0, 0.0, 43.38]], "sites_fractional": [["Si", 0.9942, 0.4963, 0.6284], ["Si", 0.171, 0.8362, 0.6303], ["Si", 0.0009, 0.0061, 0.6318], ["Si", 0.1631, 0.3344, 0.6321], ["Si", 0.3302, 0.672, 0.6329], ["Si", 0.325, 0.1608, 0.6341], ["Si", 0.4965, 0.4974, 0.6331], ["Si", 0.6666, 0.8295, 0.6343], ["Si", 0.5071, 0.0064, 0.6317], ["Si", 0.6655, 0.3341, 0.6289], ["Si", 0.8348, 0.6643, 0.6292], ["Si", 0.8317, 0.1649, 0.6322], ["C", 0.1634, 0.6656, 0.6169], ["C", 0.3363, 0.0016, 0.6171], ["C", 0.1662, 0.1702, 0.6168], ["C", 0.331, 0.5035, 0.6191], ["C", 0.501, 0.833, 0.6188], ["C", 0.4949, 0.3297, 0.6184], ["C", 0.6661, 0.6651, 0.6184], ["C", 0.8298, 0.9969, 0.6181], ["C", 0.6707, 0.1708, 0.6161], ["C", 0.8314, 0.4994, 0.614], ["C", 0.0018, 0.8367, 0.6183], ["C", 0.9974, 0.3315, 0.6167], ["Si", 0.1666, 0.6665, 0.5734], ["Si", 0.3344, 0.001, 0.5739], ["Si", 0.1669, 0.1677, 0.5739], ["Si", 0.3327, 0.5007, 0.5746], ["Si", 0.5004, 0.8328, 0.5745], ["Si", 0.4981, 0.3318, 0.5743], ["Si", 0.6662, 0.6665, 0.5742], ["Si", 0.8322, 0.9991, 0.5742], ["Si", 0.6677, 0.1674, 0.5733], ["Si", 0.8327, 0.4995, 0.572], ["Si", 0.0006, 0.8346, 0.5739], ["Si", 0.9991, 0.3322, 0.5734], ["C", 0.1667, 0.5, 0.5593], ["C", 0.3333, 0.8333, 0.5593], ["C", 0.1667, 1.0, 0.5593], ["C", 0.3333, 0.3333, 0.5593], ["C", 0.5, 0.6667, 0.5593], ["C", 0.5, 0.1667, 0.5593], ["C", 0.6667, 0.5, 0.5593], ["C", 0.8333, 0.8333, 0.5593], ["C", 0.6667, 1.0, 0.5593], ["C", 0.8333, 0.3333, 0.5593], ["C", 0.0, 0.6667, 0.5593], ["C", 0.0, 0.1667, 0.5593], ["Si", 0.1667, 0.5, 0.5156], ["Si", 0.3333, 0.8333, 0.5156], ["Si", 0.1667, 1.0, 0.5156], ["Si", 0.3333, 0.3333, 0.5156], ["Si", 0.5, 0.6667, 0.5156], ["Si", 0.5, 0.1667, 0.5156], ["Si", 0.6667, 0.5, 0.5156], ["Si", 0.8333, 0.8333, 0.5156], ["Si", 0.6667, 1.0, 0.5156], ["Si", 0.8333, 0.3333, 0.5156], ["Si", 0.0, 0.6667, 0.5156], ["Si", 0.0, 0.1667, 0.5156], ["C", 0.1667, 0.6667, 0.5011], ["C", 0.3333, 0.0, 0.5011], ["C", 0.1667, 0.1667, 0.5011], ["C", 0.3333, 0.5, 0.5011], ["C", 0.5, 0.8333, 0.5011], ["C", 0.5, 0.3333, 0.5011], ["C", 0.6667, 0.6667, 0.5011], ["C", 0.8333, 0.0, 0.5011], ["C", 0.6667, 0.1667, 0.5011], ["C", 0.8333, 0.5, 0.5011], ["C", 0.0, 0.8333, 0.5011], ["C", 0.0, 0.3333, 0.5011], ["Si", 0.1667, 0.6667, 0.4576], ["Si", 0.3333, 0.0, 0.4576], ["Si", 0.1667, 0.1667, 0.4576], ["Si", 0.3333, 0.5, 0.4576], ["Si", 0.5, 0.8333, 0.4576], ["Si", 0.5, 0.3333, 0.4576], ["Si", 0.6667, 0.6667, 0.4576], ["Si", 0.8333, 0.0, 0.4576], ["Si", 0.6667, 0.1667, 0.4576], ["Si", 0.8333, 0.5, 0.4576], ["Si", 0.0, 0.8333, 0.4576], ["Si", 0.0, 0.3333, 0.4576], ["C", 1.0, 0.5, 0.4432], ["C", 0.1667, 0.8333, 0.4432], ["C", 0.0, 0.0, 0.4432], ["C", 0.1667, 0.3333, 0.4432], ["C", 0.3333, 0.6667, 0.4432], ["C", 0.3333, 0.1667, 0.4432], ["C", 0.5, 0.5, 0.4432], ["C", 0.6667, 0.8333, 0.4432], ["C", 0.5, 1.0, 0.4432], ["C", 0.6667, 0.3333, 0.4432], ["C", 0.8333, 0.6667, 0.4432], ["C", 0.8333, 0.1667, 0.4432], ["Si", 1.0, 0.5, 0.3996], ["Si", 0.1667, 0.8333, 0.3996], ["Si", 0.0, 0.0, 0.3996], ["Si", 0.1667, 0.3333, 0.3996], ["Si", 0.3333, 0.6667, 0.3996], ["Si", 0.3333, 0.1667, 0.3996], ["Si", 0.5, 0.5, 0.3996], ["Si", 0.6667, 0.8333, 0.3996], ["Si", 0.5, 1.0, 0.3996], ["Si", 0.6667, 0.3333, 0.3996], ["Si", 0.8333, 0.6667, 0.3996], ["Si", 0.8333, 0.1667, 0.3996], ["C", 0.1667, 0.6667, 0.385], ["C", 0.3333, 0.0, 0.385], ["C", 0.1667, 0.1667, 0.385], ["C", 0.3333, 0.5, 0.385], ["C", 0.5, 0.8333, 0.385], ["C", 0.5, 0.3333, 0.385], ["C", 0.6667, 0.6667, 0.385], ["C", 0.8333, 0.0, 0.385], ["C", 0.6667, 0.1667, 0.385], ["C", 0.8333, 0.5, 0.385], ["C", 0.0, 0.8333, 0.385], ["C", 0.0, 0.3333, 0.385], ["H", 0.1667, 0.6667, 0.3604], ["H", 0.3333, 0.0, 0.3604], ["H", 0.1667, 0.1667, 0.3604], ["H", 0.3333, 0.5, 0.3604], ["H", 0.5, 0.8333, 0.3604], ["H", 0.5, 0.3333, 0.3604], ["H", 0.6667, 0.6667, 0.3604], ["H", 0.8333, 0.0, 0.3604], ["H", 0.6667, 0.1667, 0.3604], ["H", 0.8333, 0.5, 0.3604], ["H", 0.0, 0.8333, 0.3604], ["H", 0.0, 0.3333, 0.3604], ["Si", 0.9985, 0.4998, 0.0073], ["Si", 0.1665, 0.8352, 0.0004], ["Si", 0.0066, 0.0007, 0.0006], ["Si", 0.1651, 0.3273, 0.001], ["Si", 0.3326, 0.6666, 0.9971], ["Si", 0.3345, 0.1709, 0.0016], ["Si", 0.5036, 0.4981, 0.998], ["Si", 0.6686, 0.8356, 0.9994], ["Si", 0.5002, 0.9989, 0.999], ["Si", 0.6573, 0.3248, 0.9999], ["Si", 0.838, 0.6744, 0.9972], ["Si", 0.8305, 0.16, 0.0014], ["C", 0.1673, 0.6669, 0.0141], ["C", 0.3341, 0.0007, 0.014], ["C", 0.1675, 0.1662, 0.0167], ["C", 0.3332, 0.4998, 0.0119], ["C", 0.4974, 0.8308, 0.0136], ["C", 0.5008, 0.3344, 0.0161], ["C", 0.6687, 0.6673, 0.0129], ["C", 0.8377, 0.9993, 0.0153], ["C", 0.6669, 0.1644, 0.0148], ["C", 0.8296, 0.4991, 0.0118], ["C", 0.0011, 0.8325, 0.0151], ["C", 0.9985, 0.3323, 0.0145], ["Si", 0.1677, 0.6673, 0.0585], ["Si", 0.3335, 0.0004, 0.0577], ["Si", 0.167, 0.1664, 0.0588], ["Si", 0.3344, 0.5005, 0.0568], ["Si", 0.4993, 0.8324, 0.0572], ["Si", 0.4998, 0.3334, 0.0584], ["Si", 0.6673, 0.667, 0.0569], ["Si", 0.834, 0.9993, 0.0581], ["Si", 0.6658, 0.1654, 0.058], ["Si", 0.8317, 0.5, 0.058], ["Si", 0.9997, 0.8336, 0.058], ["Si", 0.9997, 0.3326, 0.0589], ["C", 0.1667, 0.5, 0.0724], ["C", 0.3333, 0.8333, 0.0724], ["C", 0.1667, 1.0, 0.0724], ["C", 0.3333, 0.3333, 0.0724], ["C", 0.5, 0.6667, 0.0724], ["C", 0.5, 0.1667, 0.0724], ["C", 0.6667, 0.5, 0.0724], ["C", 0.8333, 0.8333, 0.0724], ["C", 0.6667, 1.0, 0.0724], ["C", 0.8333, 0.3333, 0.0724], ["C", 0.0, 0.6667, 0.0724], ["C", 0.0, 0.1667, 0.0724], ["Si", 0.1667, 0.5, 0.1161], ["Si", 0.3333, 0.8333, 0.1161], ["Si", 0.1667, 1.0, 0.1161], ["Si", 0.3333, 0.3333, 0.1161], ["Si", 0.5, 0.6667, 0.1161], ["Si", 0.5, 0.1667, 0.1161], ["Si", 0.6667, 0.5, 0.1161], ["Si", 0.8333, 0.8333, 0.1161], ["Si", 0.6667, 1.0, 0.1161], ["Si", 0.8333, 0.3333, 0.1161], ["Si", 0.0, 0.6667, 0.1161], ["Si", 0.0, 0.1667, 0.1161], ["C", 0.1667, 0.6667, 0.1306], ["C", 0.3333, 0.0, 0.1306], ["C", 0.1667, 0.1667, 0.1306], ["C", 0.3333, 0.5, 0.1306], ["C", 0.5, 0.8333, 0.1306], ["C", 0.5, 0.3333, 0.1306], ["C", 0.6667, 0.6667, 0.1306], ["C", 0.8333, 0.0, 0.1306], ["C", 0.6667, 0.1667, 0.1306], ["C", 0.8333, 0.5, 0.1306], ["C", 0.0, 0.8333, 0.1306], ["C", 0.0, 0.3333, 0.1306], ["Si", 0.1667, 0.6667, 0.1741], ["Si", 0.3333, 0.0, 0.1741], ["Si", 0.1667, 0.1667, 0.1741], ["Si", 0.3333, 0.5, 0.1741], ["Si", 0.5, 0.8333, 0.1741], ["Si", 0.5, 0.3333, 0.1741], ["Si", 0.6667, 0.6667, 0.1741], ["Si", 0.8333, 0.0, 0.1741], ["Si", 0.6667, 0.1667, 0.1741], ["Si", 0.8333, 0.5, 0.1741], ["Si", 0.0, 0.8333, 0.1741], ["Si", 0.0, 0.3333, 0.1741], ["C", 1.0, 0.5, 0.1885], ["C", 0.1667, 0.8333, 0.1885], ["C", 0.0, 0.0, 0.1885], ["C", 0.1667, 0.3333, 0.1885], ["C", 0.3333, 0.6667, 0.1885], ["C", 0.3333, 0.1667, 0.1885], ["C", 0.5, 0.5, 0.1885], ["C", 0.6667, 0.8333, 0.1885], ["C", 0.5, 1.0, 0.1885], ["C", 0.6667, 0.3333, 0.1885], ["C", 0.8333, 0.6667, 0.1885], ["C", 0.8333, 0.1667, 0.1885], ["Si", 1.0, 0.5, 0.2322], ["Si", 0.1667, 0.8333, 0.2322], ["Si", 0.0, 0.0, 0.2322], ["Si", 0.1667, 0.3333, 0.2322], ["Si", 0.3333, 0.6667, 0.2322], ["Si", 0.3333, 0.1667, 0.2322], ["Si", 0.5, 0.5, 0.2322], ["Si", 0.6667, 0.8333, 0.2322], ["Si", 0.5, 1.0, 0.2322], ["Si", 0.6667, 0.3333, 0.2322], ["Si", 0.8333, 0.6667, 0.2322], ["Si", 0.8333, 0.1667, 0.2322], ["C", 0.1667, 0.6667, 0.2467], ["C", 0.3333, 0.0, 0.2467], ["C", 0.1667, 0.1667, 0.2467], ["C", 0.3333, 0.5, 0.2467], ["C", 0.5, 0.8333, 0.2467], ["C", 0.5, 0.3333, 0.2467], ["C", 0.6667, 0.6667, 0.2467], ["C", 0.8333, 0.0, 0.2467], ["C", 0.6667, 0.1667, 0.2467], ["C", 0.8333, 0.5, 0.2467], ["C", 0.0, 0.8333, 0.2467], ["C", 0.0, 0.3333, 0.2467], ["H", 0.1667, 0.6667, 0.2714], ["H", 0.3333, 0.0, 0.2714], ["H", 0.1667, 0.1667, 0.2714], ["H", 0.3333, 0.5, 0.2714], ["H", 0.5, 0.8333, 0.2714], ["H", 0.5, 0.3333, 0.2714], ["H", 0.6667, 0.6667, 0.2714], ["H", 0.8333, 0.0, 0.2714], ["H", 0.6667, 0.1667, 0.2714], ["H", 0.8333, 0.5, 0.2714], ["H", 0.0, 0.8333, 0.2714], ["H", 0.0, 0.3333, 0.2714], ["O", 0.1145, 0.7551, 0.8611], ["O", 0.329, 0.4371, 0.8199], ["P", 0.4523, 0.2626, 0.7443], ["Be", 0.0952, 0.9277, 0.7538], ["O", 0.5004, 0.8056, 0.8131], ["Be", 0.4935, 0.0095, 0.7325], ["O", 0.2727, 0.8168, 0.9088], ["Be", 0.7083, 0.5379, 0.731], ["O", 0.648, 0.048, 0.7212], ["P", 0.2517, 0.7764, 0.6924], ["Be", 0.6585, 0.8156, 0.9033], ["O", 0.6932, 0.3605, 0.6672], ["Be", 0.9032, 0.4943, 0.8914], ["P", 0.6808, 0.785, 0.7087], ["O", 0.4995, 0.3116, 0.9127], ["O", 0.1881, 0.8411, 0.6682], ["O", 0.8222, 0.1751, 0.8674], ["Be", 0.4189, 0.8354, 0.8921], ["O", 0.2369, 0.7239, 0.8046], ["O", 0.0492, 0.878, 0.9101], ["O", 0.3384, 0.9729, 0.8265], ["O", 0.1576, 0.2869, 0.7721], ["O", 0.8708, 0.7027, 0.9601], ["O", 0.3641, 0.3409, 0.8673], ["Be", 0.682, 0.3601, 0.8443], ["Be", 0.0202, 0.1095, 0.8445], ["Be", 0.2655, 0.7886, 0.9436], ["Be", 0.9497, 0.2811, 0.8479], ["Be", 0.2547, 0.7933, 0.8383], ["Be", 0.6597, 0.3424, 0.9129], ["O", 0.166, 0.8699, 0.7746], ["Be", 0.7371, 0.9954, 0.9447], ["Be", 0.6751, 0.0797, 0.6876], ["Be", 0.1699, 0.416, 0.7009], ["O", 0.0913, 0.2774, 0.8553], ["Be", 0.8751, 0.5763, 0.779], ["O", 0.1299, 0.286, 0.9647], ["Be", 0.1788, 0.8807, 0.8895], ["Be", 0.4405, 0.4357, 0.7007], ["Be", 0.0951, 0.7005, 0.7868], ["O", 0.542, 0.029, 0.6673], ["O", 0.2526, 0.0457, 0.8752], ["O", 0.8464, 0.636, 0.6666], ["O", 0.7994, 0.9299, 0.7229], ["O", 0.345, 0.5816, 0.7708], ["Be", 0.9861, 0.2383, 0.9466], ["Be", 0.4483, 0.4647, 0.8425], ["O", 0.0635, 0.5269, 0.8951], ["O", 0.7618, 0.7515, 0.9104], ["O", 0.7169, 0.3816, 0.81], ["Be", 0.1804, 0.1676, 0.9493], ["Be", 0.9003, 0.2202, 0.7962], ["O", 0.1243, 0.67, 0.7099], ["Be", 0.5927, 0.1535, 0.9445], ["Be", 0.8496, 0.9465, 0.7921], ["Be", 0.2328, 0.2993, 0.8408], ["O", 0.7274, 0.6749, 0.7125], ["O", 0.6199, 0.2961, 0.9633], ["O", 0.0109, 0.0307, 0.6692], ["O", 0.5414, 0.2283, 0.8564], ["Be", 1.0, 0.2781, 0.7418], ["O", 0.7311, 0.5446, 0.7658], ["Be", 0.9734, 0.004, 0.731], ["Be", 0.0287, 0.8561, 0.9464], ["O", 0.5106, 0.4818, 0.9613], ["Be", 0.253, 0.0506, 0.839], ["O", 0.3123, 0.6757, 0.9591], ["O", 0.8603, 0.748, 0.8574], ["O", 0.6723, 0.8216, 0.673], ["P", 0.7211, 0.7272, 0.8405], ["Be", 0.8963, 0.1201, 0.8918], ["Be", 0.398, 0.5936, 0.738], ["Be", 0.511, 0.8226, 0.8511], ["O", 0.661, 0.195, 0.9133], ["O", 0.6232, 0.0763, 0.815], ["O", 0.6486, 0.7968, 0.86], ["O", 0.8362, 0.1546, 0.6706], ["O", 0.9635, 0.4842, 0.6666], ["O", 0.4755, 0.3172, 0.7775], ["Be", 0.8822, 0.4539, 0.821], ["O", 0.3313, 0.1952, 0.9645], ["Be", 0.4319, 0.2391, 0.8801], ["Be", 0.108, 0.4129, 0.9032], ["O", 0.2939, 0.1967, 0.7355], ["Be", 0.288, 0.3414, 0.8994], ["Be", 0.375, 0.62, 0.9259], ["O", 0.8352, 0.1507, 0.9635], ["Be", 0.1481, 0.0309, 0.6891], ["O", 0.3135, 0.4441, 0.7181], ["O", 0.0583, 0.417, 0.7227], ["O", 0.8453, 0.4798, 0.8579], ["Be", 0.9493, 0.6657, 0.8463], ["Be", 0.4777, 0.3288, 0.9473], ["Be", 0.0836, 0.1317, 0.7921], ["O", 0.8284, 0.4933, 0.7142], ["O", 0.0025, 0.5802, 0.7627], ["O", 0.9899, 0.2607, 0.9136], ["O", 0.5301, 0.7274, 0.7226], ["O", 0.2736, 0.4718, 0.9113], ["O", 0.134, 0.3261, 0.6697], ["O", 0.954, 0.6334, 0.8113], ["O", 0.867, 0.1978, 0.7612], ["Be", 0.6833, 0.0951, 0.8884], ["Be", 0.784, 0.6359, 0.9269], ["O", 0.3111, 0.6909, 0.6713], ["Be", 0.2761, 0.43, 0.7873], ["O", 0.0419, 0.1768, 0.7198], ["O", 0.7449, 0.9949, 0.9099], ["O", 0.4552, 0.9342, 0.7711], ["O", 0.9449, 0.3515, 0.8171], ["Be", 0.1253, 0.0561, 0.8941], ["O", 0.3642, 0.8885, 0.7122], ["P", 0.8329, 0.4942, 0.68], ["P", 0.5751, 0.9497, 0.7938], ["O", 0.1985, 0.1908, 0.9148], ["O", 0.5374, 0.4015, 0.7226], ["O", 0.6957, 0.9458, 0.7753], ["O", 0.9316, 0.0967, 0.8116], ["O", 0.6798, 0.8581, 0.9633], ["O", 0.0415, 0.004, 0.9632], ["O", 0.3342, 0.7303, 0.861], ["O", 0.9715, 0.0202, 0.8771], ["Be", 0.7547, 0.0521, 0.745], ["O", 0.5044, 0.1598, 0.738], ["O", 0.2919, 0.1355, 0.6705], ["O", 0.9925, 0.9889, 0.7686], ["Be", 0.3514, 0.684, 0.7961], ["O", 0.4909, 0.7561, 0.9104], ["O", 0.6124, 0.5639, 0.8383], ["O", 0.077, 0.9474, 0.719], ["Be", 0.9959, 0.166, 0.6838], ["Be", 0.6359, 0.4172, 0.787], ["Be", 0.5113, 0.0723, 0.8435], ["Be", 0.9026, 0.8495, 0.8901], ["Be", 0.3046, 0.9021, 0.7913], ["O", 0.4906, 0.4951, 0.6695], ["O", 0.1619, 0.8272, 0.9625], ["O", 0.5343, 0.9706, 0.8702], ["O", 0.7698, 0.7968, 0.8093], ["Be", 0.1831, 0.6733, 0.8814], ["O", 0.1726, 0.1284, 0.8244], ["Be", 0.2025, 0.2695, 0.7383], ["O", 0.5071, 0.0076, 0.9617], ["O", 0.794, 0.5008, 0.9149], ["Be", 0.0313, 0.5413, 0.7316]]}, "definitions": "The barrier for holes is the channel's valence edge less the insulator's, and that for electrons is the insulator's conduction edge less the channel's. By our own rule, the glass's valence edge passes over one filled level for every 20 anions, which in oxides usually puts it 0.2 to 0.7 eV under the highest, and with nitrogen can put it further. Its conduction edge passes over up to as many empty levels that are spread over fewer than ten atoms.", "run_times": ["r²SCAN and HSE06 on the channel's crystal (8 atoms): 8 s on 16 vCPUs (Intel Xeon).", "melt, quench and vibrations of the glass with PET-MAD, 6 runs (139 atoms): 3,218 to 3,987 s each on 4 vCPUs (AMD EPYC).", "r²SCAN relaxation of the glass in the DFT code, 6 runs (139 atoms): 128 to 317 s each on 16 vCPUs (Intel Xeon).", "levels of the glass in the DFT code, once with HSE06 and twice with dielectric-dependent PBE0, 6 runs (139 atoms): 158 to 400 s each on 16 vCPUs (AMD EPYC, Intel Xeon).", "melt and quench of the insulator on the channel with PET-MAD, 10 runs (313 atoms): 1,181 to 5,265 s each on 16 vCPUs (AMD EPYC, Intel Xeon).", "r²SCAN relaxation of the stack in the DFT code, 10 runs (409 atoms): 209 to 501 s each on 16 vCPUs (Intel Xeon)."]}